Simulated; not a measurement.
{"formula": "LaGdO2I2", "space_group": "P4mm", "property": "orbital make-up of the electronic states", "method": {"name": "r²SCAN+rVV10, with Löwdin's projections of the states", "program": "our DFT code", "known_error": "In our tests on 61 crystals, our DFT code and VASP agreed within 0.05 eV on a centre and 1 point on a share nine times in ten, but another choice of orbitals often changes a share by 10 to 60% of itself, and typically moves a centre by 0.1 eV, or by 0.3 for an early metal's d and 0.7 for a metal's p."}, "notes": ["Our DFT code projects the states on free atoms' orbitals, made orthogonal by Löwdin's method, and our own script averages over energy, so counts and shares are approximate.", "A shell's centre is the mean energy of the middle 80% of its filled states, over all its element's atoms, and its marks are the means around their 10% and 90% points. Its count includes its share of the bonds, so a formally empty shell has one too.", "What a shell has below the lowest energy that is counted, as in the 2s bands of N, O and F, is left out, so its count can be short.", "r²SCAN puts Gd's filled 4f states about 3 eV too high, and its empty ones too low.", "Energies are from the valence-band top, and states are counted down to −12 eV. A shell may have gaps between its marks, so its centre is a mean and needn't be a level. Weight in a distant band can pull a mark far out, and the centre too.", "The shares of the highest filled and the lowest empty state are means over any states that are degenerate with them. Those within 0.3 eV can differ, since a flatter band nearby can outweigh that state.", "The rest of the states lies in shells that aren't named, such as most elements' outer s, or in no orbital, as between the atoms. Most metals' empty p shells aren't projected on, so their neighbours' counts and shares take in part of that weight.", "The d shells of La and Gd are wide enough to take in part of the neighbours' states, so their weight in the filled states can be too high.", "The f shell of La is empty in the free atom, so its count is mixed in from other states, and its weight in the filled states depends much on the projection.", "These states are calculated without spin–orbit coupling, which would split Gd 4f and I 5p.", "The remaining notes are on the crystal's structure and ground state.", "The gap in r²SCAN+rVV10 is typically 20 to 30% too narrow, by our tests.", "With spin–orbit coupling a gap in r²SCAN+rVV10 is usually too narrow, so it needn't be nearer the real one than the gap without.", "r²SCAN+rVV10 can choose the wrong magnetic order, or give one to a crystal that really has none."], "values": {"filled_shells": {"La 5d": {"electrons_per_atom": 1.4, "centre_eV": -2.74, "lower_mark_eV": -5.7, "upper_mark_eV": -1.2}, "La 4f": {"electrons_per_atom": 0.2, "centre_eV": -1.81, "lower_mark_eV": -3.3, "upper_mark_eV": -0.6}, "Gd 5d": {"electrons_per_atom": 1.3, "centre_eV": -2.69, "lower_mark_eV": -5.9, "upper_mark_eV": -1.1}, "Gd 4f": {"electrons_per_atom": 7.1, "centre_eV": -3.47, "lower_mark_eV": -3.7, "upper_mark_eV": -2.9}, "O 2p": {"electrons_per_atom": 4.8, "centre_eV": -2.47, "lower_mark_eV": -3.6, "upper_mark_eV": -1.1}, "I 5p": {"electrons_per_atom": 5.3, "centre_eV": -1.27, "lower_mark_eV": -2.7, "upper_mark_eV": -0.3}}, "shares_within_0.3_eV_of_the_valence_band_top_percent": {"I 5p": 85, "O 2p": 9, "Gd 5d": 2, "La 5d": 1, "Gd 4f": 1, "La 4f": 1, "the rest": 2}, "shares_within_0.3_eV_of_the_conduction_band_bottom_percent": {"Gd 4f": 94, "Gd 5d": 2, "La 4f": 1, "La 5d": 1, "the rest": 1}, "shares_of_the_highest_filled_state_percent": {"I 5p": 84, "O 2p": 12, "Gd 5d": 1, "La 4f": 1, "the rest": 2}, "shares_of_the_lowest_empty_state_percent": {"Gd 4f": 93, "La 4f": 2, "Gd 5d": 1, "I 5p": 1, "the rest": 3}}, "structure": {"cell": {"a": 4.054, "c": 9.202}, "sites": [["La", "1a", 0, 0, 0], ["Gd", "1b", 0.5, 0.5, 0.2514], ["O", "2c", 0.5, 0, 0.1334], ["I", "1a", 0, 0, 0.4533], ["I", "1b", 0.5, 0.5, 0.7931]], "relaxed_in": "r²SCAN+rVV10", "starting_structure": "a calculated one from the Open Quantum Materials Database"}, "ground_state": {"method": "r²SCAN+rVV10", "program": "our DFT code", "energy_above_hull_meV_per_atom": 13, "magnetic_order": "antiferromagnetic"}, "run_times": {"this_property": ["Our DFT code, r²SCAN+rVV10 single point with density of states (12 atoms, 75 k-points, 600-point k-mesh for the density of states, spin-polarised): 78 s on 16 vCPUs (Intel Xeon)."]}}